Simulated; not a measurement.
{"material": "amorphous SiO₂/largely crystalline HfO₂ with an oxide layer of Pr, at 10.9×10¹⁴ cations/cm²", "family": "thinner and thicker dipole layers between amorphous silica and largely crystalline hafnia", "design": {"dopant": "Pr", "codopant": null, "share": 50, "cations": 12}, "added_cations_1e14_per_cm2": {"Pr": 10.88}, "method": "Learned potentials made this structure. NEP89 quenched the two films, and PET-MAD relaxed them, and then, with every mass set to 25 u, melted the middle of the stack at 5000 K, held it at 3200 K for 4.5 ps, cooled it to 1400 K in 9 ps and then to 100 K, and relaxed it. r²SCAN in our DFT code at 500 eV (PAW, Γ point, dipole correction) then relaxed it for up to 12 steps, towards 0.12 eV/Å. Atoms tagged 0 stayed where the potentials put them, and those tagged 2 moved as one body. The undoped stacks' and crystalline oxides' values were calculated beforehand in our DFT code, with the same PAW files. A threshold shift is the vacuum step of a blank, which is the same stack with a layer of HfO₂, less this stack's. The learned potential is poor for open 4f shells, so it melted La in place of Pr, and only the DFT relaxation tells the two apart. There Pr is trivalent, with its 4f electrons held in the core, so their levels are left out of the gap. The blank's layer has as many cations as this one. What HSE06 adds to the blank is taken from a blank with eight. No cell was tested for whether bonds still join the silica to the hafnia.", "check_against_measurements": "At this dose the method failed its check. With La, Al and Y, mean shifts from the blank were 0.37 V off, where predicting no shift gives 0.29, though the three came out in the measured order. From the stack with no layer, which wasn't the check's zero, they were 0.20 V off. The measured values were interpolated or scaled from other doses, and the other elements and quantities are unchecked at this one. No measured shift was compared for Pr.", "limits": "There is no silicon channel, gate metal or fixed charge, and the layer was put at the interface by hand. The potentials have no explicit long-range electrostatics. PET-MAD's energies favour large dipoles more than r²SCAN's do, so it probably exaggerates differences between layers. The slab's free faces can set its gap. The melt's height is fixed by an assumed volume for each oxide, which the added thickness mostly repeats.", "note": "This is one small glass. Its step scatters from glass to glass by 0.6 to 1.2 V, depending on the layer, so only the mean of many is a prediction. A state's shares are as our DFT code divides it among the atoms, and another division would give other shares.", "caution": "Some of these results are doubtful; see the notes after them.", "zero_of_the_shifts": "The blank only adds HfO₂ to HfO₂, which should shift nothing, yet its vacuum step lies 0.41 ± 0.05 V from that of the stack with no layer, for an unknown cause. So the zero of these shifts is unsure by about that much, and those from the blank were mostly more negative than the measured ones.", "threshold_shift_of_all_cells_V": {"mean": -0.858, "standard_error": 0.08, "cells": 127, "mean_from_the_stack_with_no_layer": -0.445}, "r2SCAN": {"vacuum_step_hafnia_less_silica_eV": 1.03, "slab_gap_eV": 2.969, "highest_filled_state_shares": {"O": 0.95, "Si": 0.0, "Hf": 0.04, "Pr": 0.0}, "lowest_empty_state_shares": {"O": 0.68, "Si": 0.25, "Hf": 0.0, "Pr": 0.07}, "threshold_shift_V": -2.869, "largest_force_left_eV_per_angstrom": 0.084, "dopants": {"Pr": {"effective_coordination_number": 5.19, "oxygen_bond_angstrom": 2.394, "share_of_its_oxygens_on_Si": 0.29, "share_of_its_oxygens_on_Hf": 0.56}}, "Si_O_Si_bridges": 43, "oxygens_on_one_Si": 10, "O_O_bonds": 0}, "structure_from_the_learned_potentials": {"cell_angstrom": [10.5, 10.5, 31.0], "elements": "O O O O O Si Si O O O O O O O Si O O Si O O O Si Si Si Si O O Si O O O Si O Si O O O O O O O Si O O O Si O Si O O Si Si O O Si O Si O O Si Si O O O Si O Si O O Si O Si O O O O Hf Hf O Hf Hf O O O O O O O O Hf O O Hf Hf O Hf O Hf Hf O O O Hf O Hf Hf O Hf O Hf O O O O Hf O Hf Hf O Hf O Hf O Hf O O O O O O O O O O O O O O O Hf Hf Hf O O Pr Pr O O Pr Pr Pr O O Pr O O O O Pr O O O O O Pr O Pr Pr O O Pr O O Pr", "tags": "000100001100000111100001011101001111100100100110101111101101001110011110211212212211111222212122211111211222112122121222111211122212112221212112111111111111111111111111111111", "positions_angstrom": [[8.595, 2.858, 5.327], [7.49, 2.323, 7.637], [4.572, 2.184, 7.921], [6.794, 6.344, 18.155], [8.938, 7.068, 8.578], [7.246, 3.088, 6.228], [4.482, 1.883, 6.332], [7.182, 4.684, 6.51], [0.788, 8.771, 12.373], [4.409, 0.417, 9.812], [0.291, 10.341, 7.991], [3.583, 8.041, 5.875], [9.866, 8.601, 6.285], [5.073, 6.066, 6.439], [10.054, 2.414, 5.929], [0.384, 3.547, 11.161], [2.534, 6.609, 12.271], [4.164, 2.006, 9.532], [4.893, 1.651, 12.838], [5.875, 2.416, 5.648], [7.478, 7.368, 6.477], [3.532, 6.531, 6.479], [8.811, 2.454, 8.559], [5.642, 7.805, 11.25], [6.568, 6.095, 7.014], [8.948, 3.774, 9.432], [2.652, 2.328, 10.157], [5.083, 3.106, 12.167], [2.935, 6.519, 8.0], [3.294, 5.14, 10.174], [10.207, 0.818, 5.591], [3.209, 9.513, 6.462], [1.949, 2.275, 12.901], [0.855, 9.736, 11.094], [3.964, 4.24, 12.483], [2.29, 9.416, 10.449], [8.901, 1.126, 9.513], [2.65, 5.409, 5.665], [6.499, 6.269, 8.634], [5.201, 2.824, 10.521], [4.184, 0.282, 6.087], [2.167, 3.931, 6.206], [0.786, 5.491, 9.502], [8.343, 9.506, 8.104], [10.048, 2.59, 7.539], [7.847, 6.582, 9.671], [8.706, 4.563, 14.087], [9.527, 10.202, 9.001], [8.898, 5.754, 10.708], [0.786, 3.398, 5.503], [1.498, 2.288, 11.369], [1.772, 7.74, 13.211], [7.949, 9.115, 13.564], [5.104, 6.352, 11.659], [3.663, 5.619, 11.68], [2.064, 4.099, 7.841], [3.633, 9.514, 9.577], [4.683, 8.408, 10.102], [1.741, 9.798, 5.867], [10.075, 4.659, 10.214], [8.673, 8.107, 7.309], [3.147, 9.31, 8.065], [10.01, 9.329, 10.258], [6.418, 7.596, 15.112], [6.426, 8.826, 14.104], [3.262, 2.797, 5.802], [2.335, 5.307, 8.911], [7.17, 7.649, 10.706], [5.894, 10.292, 14.582], [7.458, 3.52, 14.14], [0.744, 6.979, 14.193], [0.245, 10.005, 6.401], [4.012, 2.684, 25.606], [7.84, 2.704, 21.719], [1.61, 4.197, 15.767], [1.57, 2.683, 25.667], [8.93, 0.955, 21.495], [2.719, 4.433, 25.241], [9.22, 7.932, 23.653], [1.054, 9.682, 20.292], [0.131, 6.182, 24.143], [9.26, 9.688, 25.603], [5.104, 2.669, 21.959], [2.355, 8.193, 19.852], [2.253, 0.856, 20.11], [4.904, 0.934, 19.982], [5.134, 6.204, 21.984], [9.26, 2.687, 25.605], [6.818, 2.685, 25.66], [2.718, 0.932, 25.24], [6.499, 0.935, 23.842], [7.822, 9.723, 21.792], [7.965, 4.434, 25.234], [3.725, 4.426, 21.489], [1.57, 9.681, 25.666], [0.133, 2.684, 24.137], [9.222, 0.941, 23.649], [1.132, 2.666, 20.214], [3.651, 0.93, 21.622], [5.088, 9.678, 21.948], [4.99, 7.861, 19.912], [10.218, 4.214, 19.84], [2.719, 7.931, 25.243], [3.505, 9.275, 16.561], [0.051, 1.021, 17.365], [5.381, 6.185, 24.133], [6.495, 4.435, 23.843], [7.966, 7.934, 25.235], [6.226, 9.632, 18.113], [6.371, 2.694, 20.245], [3.972, 0.935, 23.655], [7.49, 8.013, 20.075], [6.819, 6.185, 25.658], [4.012, 9.687, 25.612], [8.932, 7.949, 21.582], [3.97, 7.939, 23.656], [3.672, 7.942, 21.497], [7.968, 0.935, 25.232], [1.247, 0.934, 23.851], [0.134, 9.682, 24.136], [10.331, 6.188, 21.922], [9.024, 4.425, 21.507], [2.645, 6.166, 21.587], [5.381, 2.684, 24.134], [7.604, 4.44, 19.938], [10.085, 8.141, 19.873], [2.448, 4.222, 19.722], [1.245, 4.435, 23.855], [1.572, 6.182, 25.673], [4.015, 6.185, 25.609], [10.343, 9.705, 21.968], [6.82, 9.685, 25.661], [7.842, 6.17, 21.722], [2.563, 2.715, 21.746], [9.216, 4.441, 23.65], [3.968, 4.439, 23.653], [9.26, 6.184, 25.614], [10.373, 2.662, 21.954], [1.247, 7.929, 23.854], [6.314, 9.741, 20.29], [5.381, 9.686, 24.137], [6.376, 6.174, 20.295], [1.522, 2.29, 18.131], [6.497, 7.936, 23.844], [0.266, 3.025, 14.627], [7.044, 0.667, 12.57], [2.953, 6.41, 17.353], [10.21, 0.966, 19.835], [3.102, 3.948, 17.272], [3.329, 0.546, 14.528], [8.081, 4.39, 17.603], [4.099, 1.723, 16.332], [8.854, 10.418, 16.973], [1.598, 7.946, 16.372], [0.704, 0.845, 11.21], [6.564, 3.586, 12.708], [1.086, 0.959, 15.641], [8.061, 1.966, 14.035], [3.426, 0.428, 18.083], [2.546, 9.656, 21.856], [2.735, 8.638, 14.113], [6.546, 2.748, 18.18], [9.574, 7.021, 16.479], [1.031, 9.798, 18.065], [1.146, 6.185, 19.863], [5.088, 4.474, 19.996], [8.945, 6.914, 14.338], [6.931, 1.2, 16.569], [7.473, 0.909, 19.992], [5.649, 8.757, 12.575], [5.014, 7.64, 17.341], [6.685, 3.642, 15.534], [9.358, 2.595, 16.714], [8.522, 8.434, 17.988]]}, "structure_after_r2SCAN": {"cell_angstrom": [10.5, 10.5, 31.0], "elements": "O O O O O Si Si O O O O O O O Si O O Si O O O Si Si Si Si O O Si O O O Si O Si O O O O O O O Si O O O Si O Si O O Si Si O O Si O Si O O Si Si O O O Si O Si O O Si O Si O O O O Hf Hf O Hf Hf O O O O O O O O Hf O O Hf Hf O Hf O Hf Hf O O O Hf O Hf Hf O Hf O Hf O O O O Hf O Hf Hf O Hf O Hf O Hf O O O O O O O O O O O O O O O Hf Hf Hf O O Pr Pr O O Pr Pr Pr O O Pr O O O O Pr O O O O O Pr O Pr Pr O O Pr O O Pr", "tags": "000100001100000111100001011101001111100100100110101111101101001110011110211212212211111222212122211111211222112122121222111211122212112221212112111111111111111111111111111111", "positions_angstrom": [[8.595, 2.858, 5.327], [7.49, 2.323, 7.637], [4.572, 2.184, 7.921], [7.079, 6.481, 17.804], [8.938, 7.068, 8.578], [7.246, 3.088, 6.228], [4.482, 1.883, 6.332], [7.182, 4.684, 6.51], [0.767, 8.682, 12.266], [4.436, 0.437, 9.798], [0.291, 10.341, 7.991], [3.583, 8.041, 5.875], [9.866, 8.601, 6.285], [5.073, 6.066, 6.439], [10.054, 2.414, 5.929], [0.418, 3.51, 11.105], [2.58, 6.587, 12.182], [4.179, 2.018, 9.51], [5.175, 1.695, 12.663], [5.875, 2.416, 5.648], [7.478, 7.368, 6.477], [3.532, 6.531, 6.479], [8.811, 2.454, 8.559], [5.681, 7.858, 11.215], [6.568, 6.095, 7.014], [8.953, 3.765, 9.432], [2.631, 2.302, 10.004], [5.284, 3.168, 12.036], [2.935, 6.519, 8.0], [3.322, 5.116, 10.145], [10.207, 0.818, 5.591], [3.209, 9.513, 6.462], [2.155, 2.238, 12.711], [0.857, 9.722, 11.061], [4.134, 4.253, 12.436], [2.305, 9.446, 10.426], [8.886, 1.121, 9.504], [2.65, 5.409, 5.665], [6.499, 6.269, 8.634], [5.22, 2.911, 10.386], [4.184, 0.282, 6.087], [2.167, 3.931, 6.206], [0.788, 5.493, 9.497], [8.343, 9.506, 8.104], [10.048, 2.59, 7.539], [7.854, 6.581, 9.671], [9.078, 4.662, 13.553], [9.527, 10.202, 9.001], [8.908, 5.754, 10.682], [0.786, 3.398, 5.503], [1.542, 2.253, 11.255], [1.893, 7.79, 13.094], [8.174, 9.134, 13.236], [5.156, 6.395, 11.595], [3.744, 5.612, 11.642], [2.064, 4.099, 7.841], [3.655, 9.54, 9.574], [4.714, 8.434, 10.057], [1.741, 9.798, 5.867], [10.085, 4.65, 10.222], [8.673, 8.107, 7.309], [3.147, 9.31, 8.065], [10.002, 9.318, 10.234], [6.735, 7.719, 14.94], [6.698, 8.937, 13.923], [3.262, 2.797, 5.802], [2.335, 5.307, 8.911], [7.2, 7.692, 10.648], [6.276, 10.43, 14.401], [7.808, 3.668, 13.77], [0.953, 7.114, 14.202], [0.245, 10.005, 6.401], [4.373, 2.828, 25.176], [8.202, 2.847, 21.299], [1.895, 4.352, 15.343], [1.932, 2.827, 25.237], [9.289, 1.106, 21.063], [3.081, 4.577, 24.811], [9.581, 8.076, 23.223], [1.429, 9.808, 19.892], [0.492, 6.326, 23.713], [9.622, 9.832, 25.173], [5.45, 2.804, 21.534], [2.725, 8.332, 19.425], [2.582, 1.006, 19.737], [5.249, 1.079, 19.561], [5.479, 6.36, 21.568], [9.621, 2.831, 25.175], [7.18, 2.829, 25.23], [3.08, 1.076, 24.81], [6.861, 1.079, 23.412], [8.182, 9.88, 21.373], [8.327, 4.578, 24.804], [4.074, 4.564, 21.079], [1.931, 9.825, 25.236], [0.494, 2.828, 23.707], [9.584, 1.085, 23.219], [1.489, 2.825, 19.794], [4.002, 1.082, 21.214], [5.439, 9.831, 21.525], [5.344, 8.017, 19.506], [10.556, 4.367, 19.378], [3.08, 8.075, 24.813], [3.88, 9.477, 16.152], [0.36, 1.1, 17.072], [5.742, 6.329, 23.703], [6.856, 4.579, 23.413], [8.328, 8.078, 24.805], [6.583, 9.79, 17.712], [6.725, 2.852, 19.835], [4.333, 1.079, 23.225], [7.824, 8.15, 19.705], [7.18, 6.329, 25.228], [4.374, 9.831, 25.182], [9.298, 8.086, 21.158], [4.332, 8.083, 23.226], [4.024, 8.085, 21.089], [8.33, 1.079, 24.802], [1.609, 1.078, 23.421], [0.496, 9.826, 23.706], [10.693, 6.336, 21.482], [9.386, 4.574, 21.085], [3.003, 6.307, 21.183], [5.743, 2.828, 23.704], [7.955, 4.598, 19.552], [10.428, 8.258, 19.393], [2.805, 4.36, 19.295], [1.607, 4.579, 23.425], [1.933, 6.326, 25.243], [4.376, 6.329, 25.179], [10.694, 9.838, 21.528], [7.181, 9.829, 25.231], [8.202, 6.312, 21.33], [2.908, 2.87, 21.335], [9.578, 4.585, 23.22], [4.329, 4.583, 23.223], [9.622, 6.328, 25.184], [10.731, 2.801, 21.509], [1.609, 8.073, 23.424], [6.68, 9.902, 19.896], [5.742, 9.83, 23.707], [6.725, 6.303, 19.917], [1.894, 2.405, 17.727], [6.858, 8.08, 23.414], [0.507, 3.059, 14.376], [7.345, 0.719, 12.364], [3.26, 6.574, 17.038], [10.559, 1.107, 19.367], [3.389, 4.091, 16.886], [3.597, 0.655, 14.299], [8.462, 4.581, 17.254], [4.39, 1.975, 16.01], [9.26, 10.411, 16.595], [1.98, 8.208, 16.152], [0.684, 0.837, 11.155], [6.783, 3.706, 12.424], [1.392, 1.025, 15.318], [8.4, 2.112, 13.702], [3.775, 0.635, 17.732], [2.895, 9.789, 21.45], [2.911, 8.791, 13.783], [6.87, 2.917, 17.799], [9.574, 6.724, 16.279], [1.474, 9.95, 17.7], [1.51, 6.323, 19.487], [5.439, 4.617, 19.595], [9.158, 6.939, 14.109], [7.369, 1.304, 16.311], [7.836, 1.062, 19.561], [5.746, 8.827, 12.506], [5.306, 7.787, 17.088], [7.136, 3.905, 15.19], [9.649, 2.637, 16.385], [8.762, 8.424, 17.614]]}, "notes_on_the_results": {"known_limit": "Where our DFT code holds a lanthanide's 4f shell in the core, it uses pslibrary's PAW files with an added f projector. That projector was set by agreement with VASP, so a repeat in VASP isn't wholly independent. "}, "run_times": ["melt and quench of 2 cells with the learned potential PET-MAD, 64 runs (174 atoms): 2,315 to 6,805 s each on 4 vCPUs (AMD EPYC, Intel Xeon).", "r²SCAN relaxation in our DFT code, 128 runs (174 atoms): 188 to 1,014 s each on 16 vCPUs (AMD EPYC, Intel Xeon).", "HSE06 single point in our DFT code, 4 runs (174 atoms): 614 to 946 s each on 16 vCPUs (AMD EPYC, Intel Xeon)."]}